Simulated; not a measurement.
{"formula": "Co2NiPdAl4", "space_group": "R-3m", "property": "plasma frequency and Fermi velocity", "method": {"name": "r²SCAN", "program": "The DFT code and BoltzTraP2 26.3.1", "known_error": "In our tests on 28 metals, its plasma frequencies missed the measured ones by 13% in the median and were mostly too high, most of all in the magnets Fe and FeSn, at 1.7 and 2.6 times the measured."}, "notes": ["BoltzTraP2 interpolated the bands from 512 irreducible k-points. The sums over the Fermi surface are at 300 K, without spin–orbit coupling. The plasma frequency is Drude's, unscreened. All electrons are taken to have one mean free path λ, which isn't calculated. Correlations that make electrons heavier are left out.", "These are the figures of the magnetic order that is given, and can change much with that order.", "The remaining notes are on the crystal's structure and ground state.", "r²SCAN puts the magnetic metals Cr, Fe and Co too low in energy beside many of their compounds, so one that has been made can seem unstable, most of all where that element is among its competing phases.", "r²SCAN can give a metal moments that are too large, or that the real one lacks, and can choose the wrong order."], "values": {"plasma_frequency_eV": 6.01, "rms_fermi_velocity_1e5_m_per_s": 9.11, "resistivity_times_mean_free_path_1e-16_ohm_m2": 12.7, "lowest_plasma_frequency_eV": 5.85, "highest_plasma_frequency_eV": 6.08, "resistivity_times_mean_free_path_along_best_axis_1e-16_ohm_m2": 12.4, "resistivity_times_mean_free_path_along_worst_axis_1e-16_ohm_m2": 13.4, "spin_polarisation_of_current_percent": 64}, "structure": {"cell": {"a": 4.119, "c": 20.221}, "sites": [["Co", "6c", 0, 0, 0.2507], ["Ni", "3a", 0, 0, 0], ["Pd", "3b", 0, 0, 0.5], ["Al", "6c", 0, 0, 0.1216], ["Al", "6c", 0, 0, 0.3723]], "relaxed_in": "r²SCAN", "starting_structure": "a calculated one from the Alexandria database"}, "ground_state": {"method": "r²SCAN", "program": "dft", "energy_above_hull_meV_per_atom": 35, "magnetic_order": "ferromagnetic"}, "notes_on_the_results": {"notes": ["The plasma frequency is 6.08 eV in the ab plane and 5.85 along c, with a root mean square of 6.01.", "The resistivity times λ is 12.4 × 10⁻¹⁶ Ω m² in the ab plane and 13.4 along c, with a harmonic mean of 12.7.", "The mean plasma frequency is 5.45 eV for the majority spin and 2.54 eV for the minority spin, which add in squares. In these sums the two spins have 0.14 and 0.06 states per eV and atom, with root-mean-square velocities of 9.94 and 6.92 × 10⁵ m/s. With one relaxation time, the current's spin polarisation is 64%, in favour of the majority spin."]}, "run_times": {"this_property": ["r²SCAN single point with band energies, 5 runs (8 atoms, 864 k-points, spin-polarised): from 9 s (bands at 98 k-points) to 23 s (bands at 320 k-points) on 16 vCPUs, summing to 79 s.", "BoltzTraP2, band interpolation and Boltzmann transport, 3 runs (8 atoms, 9 bands): from 18 s (213 irreducible k-points) to 19 s (512 irreducible k-points) on 4 vCPUs (AMD EPYC), summing to 56 s.", "Together these used 25 vCPU-minutes."]}}